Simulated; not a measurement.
{"property": "how strain changes a hop's barrier", "host": "zinc-blende AlAs", "formula": "AlAs", "defect": "S on a site of As paired with a vacancy of As", "symbol": "S_As–v_As", "method": "Plane-wave PAW DFT, in a supercell of 256 sites with one k-point away from Γ, Gaussian smearing of 0.01 eV and no symmetry, at 0 K and without vibrations, dispersion or spin–orbit coupling. The starts are the lowest form and the highest saddle of the lowest path for long-range travel that a search with elastic bands had found in r²SCAN, without strain and with an older build. That path keeps the vacancy within 5.6 Å of the guest. r²SCAN relaxed the atoms to 0.005 eV/Å without strain, and to 0.01 at each strain of the series. The saddle, to twice those forces, came from a minimum-mode search that tested its curvature and order once but not its ends, and was mostly followed by relaxations across that mode and our own Newton steps along it. HSE06, PBEsol and DD-r²SCAN each moved the atoms again, without strain. Each method has its own lattice and elastic constants, and its cutoff's middle is 450 eV in r²SCAN, 390 eV in HSE06, 390 eV in PBEsol and 450 eV in DD-r²SCAN. DD-r²SCAN is a dielectric-dependent global hybrid on r²SCAN, whose 12.1% of exact exchange is the inverse of r²SCAN's optical permittivity. Each relaxed cell was searched for lower electronic states. A strained one starts from the unstrained structure and magnetic order, so another form may come lower under strain. Dipoles come from the stress less the perfect supercell's, averaged over the defect's own symmetry. Charged formation energies have Kumagai and Oba's correction, with r²SCAN's static permittivity and its slope in the strain. Their dipoles take the band edge's own slope, in place of the program's estimated offset. A barrier is a plain difference of energies.", "known_error": "This kind missed its check against measurements. The main methods missed five measured migration volumes, all small, by 93% of their mean size on average. Only one was in a host with a gap, germanium, where r²SCAN has the right sign but over twice the size. No saddle's anisotropy was checked. A migration volume can depend on the supercell's size, mostly in oxides and Ge. In r²SCAN a larger supercell changed 13 of 77 migration volumes by over 10% and 0.5 Å³, with a median of 19% among those. Ten of them were among the 32 in oxides, and two among the five in Ge.", "definitions": "Strain and stress are positive in tension. The conventional cell's a lies along x and its b in the plane of x and y, and tensors are listed as xx, yy, zz, yz, xz and xy. The elastic dipole is minus the formation energy's slope in the strain, with the atoms' chemical potentials fixed. The relaxation volume is that energy's slope in the pressure, where 1 Å³ is 6.24 meV/GPa. It's the crystal's change of volume at a fixed number of sites. An atom's listed neighbours are only its nearest, and may leave out bonds that are over about a tenth longer. So these volumes and the series leave out the new site that a vacancy's atom may take elsewhere, which its formation volume and enthalpy would include. A charged defect's values depend on where its electrons go, and have the Fermi level tied to the valence band's top unless they name the conduction band. Where a strain splits either edge, dipoles and slopes take its mean. The barrier is the saddle's energy over the lowest form's, which needn't lie beside it, and leaves out the defect's formation. The migration dipole is the saddle's less the mean over the lowest form's orientations, and a positive migration volume means that pressure raises the barrier. Under biaxial strain the crystal is a film on the named plane with a free face, and under uniaxial stress a bar along the named direction with free sides, both by linear elasticity. Slopes are for the printed orientation under each equivalent plane or direction. The series takes at each sign the one that lowers the energy most, as if the defect could turn, and does so for the form and the saddle separately, so it gives the easiest copy of this hop, which needn't be enough for long-range travel. The barrier's slopes hold only while a strain splits the lowest form's orientations by less than kT.", "notes": ["This charge needn't be the stable one at a given Fermi level.", "At a volume change of +1.5% in r²SCAN, the lowest form may have changed its form, as an atom moved 0.31 Å.", "PBEsol has no value for the saddle, since an atom moved 0.62 Å from r²SCAN's structure.", "The series has no value for the saddle at a biaxial strain of -2%, since the search left this saddle."], "host_crystal": {"space_group": "F-43m", "a_b_c_Å": {"r²SCAN": [5.679, 5.679, 5.679], "HSE06": [5.683, 5.683, 5.683], "PBEsol": [5.674, 5.674, 5.674], "DD-r²SCAN": [5.668, 5.668, 5.668]}, "volume_per_atom_Å3": {"r²SCAN": 22.89, "HSE06": 22.94, "PBEsol": 22.84, "DD-r²SCAN": 22.76}, "bulk_modulus_GPa": {"r²SCAN": 76, "HSE06": 76, "PBEsol": 72, "DD-r²SCAN": 78}, "elastic_constants_in_r²SCAN_GPa": {"C11": 116, "C12": 55, "C44": 58}, "band_gap_eV": {"r²SCAN": 1.81, "HSE06": 2.09, "PBEsol": 1.34, "DD-r²SCAN": 2.34}, "gap_under_pressure_meV_per_GPa": {"r²SCAN": -19.6, "HSE06": -21.4, "PBEsol": -23.3, "DD-r²SCAN": -18.2}}, "lowest_form": {"charge": -2, "net_spin_μB": 0, "structure_in_r²SCAN": {"point_group_within_0.04_Å": "m", "in_words": "One S has 3 Al at 2.34 to 2.35 Å, and lies 0.18 Å from a site of As, which in the perfect crystal has 4 neighbours at a mean 2.46 Å. One Al has 3 Al at 2.52 to 2.57 Å, and lies 0.66 Å from a site of As, which in the perfect crystal has 4 neighbours at a mean 2.46 Å. A site of Al, which in the perfect crystal has 4 neighbours at a mean 2.46 Å, is empty, with 1 Al at 1.82 Å, 2 As at 2.18 Å and 1 S at 2.63 Å from its middle. The host's other largest moves are As by 0.32 Å, As by 0.32 Å, Al by 0.30 Å and Al by 0.30 Å.", "nearest_atoms_Å": ["S 1.38 -1.38 0.72", "Al -1.25 1.25 0.10", "As -1.51 -1.07 -2.00", "As 1.07 1.51 -2.00", "Al 2.68 -2.68 -0.72", "Al 2.70 0.07 2.02", "Al -0.07 -2.70 2.02", "Al -2.88 2.88 -0.92", "Al -2.80 0.08 1.78", "Al -0.08 2.80 1.77"]}, "elastic_dipole_eV": {"r²SCAN": [-6.2, -6.2, -9.9, -7.4, 7.4, 2.6], "HSE06": [-6.6, -6.6, -10.3, -7.5, 7.5, 2.6], "PBEsol": [-9.6, -9.6, -13.3, -7.1, 7.1, 2.2], "DD-r²SCAN": [-5.9, -5.9, -9.6, -7.5, 7.5, 2.7]}, "relaxation_volume_Å3": {"r²SCAN": -15.8, "HSE06": -16.6, "PBEsol": -24.1, "DD-r²SCAN": -14.6}, "relaxation_volume_with_the_Fermi_level_at_the_conduction_band_Å3": {"r²SCAN": -9.5, "HSE06": -9.7, "PBEsol": -16.6, "DD-r²SCAN": -8.8}}, "saddle": {"charge": -2, "net_spin_μB": 0, "structure_in_r²SCAN": {"point_group_within_0.04_Å": "1", "in_words": "One S has 3 Al at 2.35 to 2.38 Å, and lies 0.17 Å from a site of As, which in the perfect crystal has 4 neighbours at a mean 2.46 Å. One Al lies between the sites, with 1 As at 2.31 Å, 1 As at 2.48 Å and 1 Al at 2.57 Å. One As lies between the sites, with 1 Al at 2.31 Å, 1 Al at 2.53 Å and 2 Al at 2.70 to 2.72 Å. A site of Al, which in the perfect crystal has 4 neighbours at a mean 2.46 Å, is empty, with 1 As at 2.48 Å and 1 S at 2.62 Å from its middle. A site of As, which in the perfect crystal has 4 neighbours at a mean 2.46 Å, is empty, with 1 Al at 1.64 Å and 2 Al at 2.06 to 2.12 Å from its middle. A site of As, which in the perfect crystal has 4 neighbours at a mean 2.46 Å, is empty, with 1 Al at 2.28 Å and 2 Al at 2.44 to 2.46 Å from its middle. The host's other largest moves are Al by 0.88 Å, Al by 0.41 Å, Al by 0.36 Å and Al by 0.36 Å.", "nearest_atoms_Å": ["Al 0.49 1.28 0.23", "As -1.38 -0.02 -0.18", "S 2.08 -1.42 1.14", "Al -0.14 -2.37 -2.89", "Al -1.98 -0.16 -3.07", "Al -1.99 -2.63 -0.52", "Al -2.19 2.57 -0.47", "Al 3.42 -0.01 2.46", "Al 3.33 -2.79 -0.34", "Al 0.63 -2.78 2.43", "Al 0.73 2.81 2.28", "Al -2.35 -0.14 2.15", "As 1.98 1.57 -1.73"]}, "elastic_dipole_eV": {"r²SCAN": [-6.7, -10.7, -14.3, -8.4, 9.0, 9.4], "HSE06": [-7.9, -11.1, -15.1, -8.5, 8.6, 9.1], "DD-r²SCAN": [-6.9, -10.6, -14.6, -8.7, 9.2, 9.5]}, "relaxation_volume_Å3": {"r²SCAN": -22.4, "HSE06": -24.2, "DD-r²SCAN": -21.9}, "relaxation_volume_with_the_Fermi_level_at_the_conduction_band_Å3": {"r²SCAN": -16.1, "HSE06": -17.3, "DD-r²SCAN": -16.1}}, "hop": {"largest_moves_between_its_ends": "As by (0.0, 2.6, 2.6) Å, Al by (1.9, -0.6, -0.1) Å and Al by (-0.8, 0.3, 0.2) Å", "barrier_eV": {"r²SCAN": 2.84, "HSE06": 2.78, "DD-r²SCAN": 2.99}, "migration_dipole_eV": {"r²SCAN": [0.7, -3.3, -6.8, -8.4, 9.0, 9.4], "HSE06": [0.0, -3.3, -7.3, -8.5, 8.6, 9.1], "DD-r²SCAN": [0.3, -3.5, -7.4, -8.7, 9.2, 9.5]}, "migration_volume_Å3": {"r²SCAN": -6.6, "HSE06": -7.5, "DD-r²SCAN": -7.3}, "slopes_of_the_barrier": {"meV_per_%_of_biaxial_strain": {"(0 0 1)": {"r²SCAN": -39, "HSE06": -36, "DD-r²SCAN": -39}, "(0 1 0)": {"r²SCAN": 30, "HSE06": 42, "DD-r²SCAN": 39}, "(1 0 0)": {"r²SCAN": 108, "HSE06": 105, "DD-r²SCAN": 112}}, "meV_per_%_of_strain_under_uniaxial_stress": {"[1 1 0]": {"r²SCAN": -115, "HSE06": -110, "DD-r²SCAN": -116}, "[1 -1 0]": {"r²SCAN": 76, "HSE06": 75, "DD-r²SCAN": 78}, "[1 0 -1]": {"r²SCAN": 106, "HSE06": 108, "DD-r²SCAN": 112}, "[0 1 1]": {"r²SCAN": 139, "HSE06": 138, "DD-r²SCAN": 143}, "[0 1 -1]": {"r²SCAN": -32, "HSE06": -35, "DD-r²SCAN": -33}, "[1 0 1]": {"r²SCAN": -76, "HSE06": -67, "DD-r²SCAN": -74}}}, "classical_rates_with_an_assumed_prefactor_of_1e13_per_s": {"at_400_°C": {"log10_of_hops_per_s": {"r²SCAN": -8.3, "HSE06": -7.8, "DD-r²SCAN": -9.4}, "factor_at_1_GPa_of_pressure": {"r²SCAN": 2.0, "HSE06": 2.2, "DD-r²SCAN": 2.2}, "range_of_the_methods_in_decades": 1.5}}}, "agreement_of_the_methods": "Each of the defect's volumes and slopes has 3 to 4 methods. Of the 14 that aren't close to zero, they agree on every sign, and their range is a median 8% of the largest size.", "series_in_r²SCAN": {"hydrostatic_pressure": {"volume_change_%": [-1.5, 0.0, 1.5], "pressure_GPa": [1.17, 0.0, -1.1], "lowest_form": {"mean_distance_from_S_to_its_3_nearest_Al_Å": [2.339, 2.348, 2.357]}, "saddle": {"mean_distance_from_S_to_its_3_nearest_Al_Å": [2.359, 2.364, 2.37], "mean_distance_from_an_empty_site_of_As_to_its_neighbours_less_any_that_has_left_its_site_Å": [2.143, 2.167, 2.19]}, "barrier_eV": [2.801, 2.843, 2.902]}, "biaxial_strain_on_(0 0 1)_unless_another_is_named": {"strain_%": [-2.0, -1.0, 0.0, 1.0, 2.0], "stress_GPa": [-2.55, -1.23, 0.0, 1.15, 2.24], "volume_change_per_unit_strain": 1.05, "lowest_form": {"plane": ["(0 1 0)", "(0 1 0)", null, "(0 0 1)", "(0 0 1)"], "mean_distance_from_S_to_its_3_nearest_Al_Å": [2.334, 2.341, 2.348, 2.354, 2.361]}, "saddle": {"plane": [null, "(1 0 0)", null, "(0 0 1)", "(0 0 1)"], "mean_distance_from_S_to_its_3_nearest_Al_Å": [null, 2.361, 2.364, 2.368, 2.373], "mean_distance_from_an_empty_site_of_As_to_its_neighbours_less_any_that_has_left_its_site_Å": [null, 2.151, 2.167, 2.181, 2.197]}, "barrier_eV": [null, 2.772, 2.843, 2.847, 2.841]}, "uniaxial_stress_along_[1 1 0]_unless_another_is_named": {"strain_%": [-1.0, 0.0, 1.0], "stress_GPa": [-1.2, 0.0, 1.15], "volume_change_per_unit_strain": 0.52, "lowest_form": {"direction": ["[1 0 -1]", null, "[0 1 -1]"], "mean_distance_from_S_to_its_3_nearest_Al_Å": [2.343, 2.348, 2.349]}, "saddle": {"direction": ["[0 1 1]", null, "[1 1 0]"], "mean_distance_from_S_to_its_3_nearest_Al_Å": [2.36, 2.364, 2.366], "mean_distance_from_an_empty_site_of_As_to_its_neighbours_less_any_that_has_left_its_site_Å": [2.162, 2.167, 2.178]}, "barrier_eV": [2.807, 2.843, 2.79]}}, "run_times": ["r²SCAN relaxation and search for lower states of the perfect supercell, in the DFT code (256 atoms): 180 s on 32 vCPUs (AMD EPYC).", "r²SCAN relaxation and search for lower states, in the DFT code (255 atoms): 485 s on 32 vCPUs (Intel Xeon 6975P-C).", "r²SCAN relaxations and searches for lower states under strain of the perfect supercell, in the DFT code, 8 runs (256 atoms): 357 to 1,077 s each on 32 vCPUs (AMD EPYC, AMD EPYC 9755, Intel Xeon).", "r²SCAN relaxations and searches for lower states under strain, in the DFT code (255 atoms): 4,785 s on 32 vCPUs (AMD EPYC 9755).", "r²SCAN saddle search and search for lower states, in the DFT code (255 atoms): 2,521 s on 32 vCPUs (AMD EPYC 9755).", "r²SCAN saddle searches and searches for lower states under strain, in the DFT code (255 atoms): 18,739 s on 32 vCPUs (Intel Xeon).", "HSE06 relaxation and search for lower states of the perfect supercell, in the DFT code (256 atoms): 62 s on one H200.", "HSE06 relaxation and search for lower states, in the DFT code (255 atoms): 68 s on one H100.", "HSE06 saddle search and search for lower states, in the DFT code (255 atoms): 137 s on one H100.", "PBEsol relaxation and search for lower states of the perfect supercell, in the DFT code (256 atoms): 256 s on 16 vCPUs (AMD EPYC).", "PBEsol relaxation and search for lower states, in the DFT code (255 atoms): 648 s on 16 vCPUs (AMD EPYC 9755).", "PBEsol saddle search and search for lower states, in the DFT code (255 atoms): 3,877 s on 16 vCPUs (AMD EPYC 9755).", "DD-r²SCAN relaxation and search for lower states of the perfect supercell, in the DFT code (256 atoms): 93 s on one H100.", "DD-r²SCAN relaxation and search for lower states, in the DFT code (255 atoms): 111 s on one H100.", "DD-r²SCAN saddle search and search for lower states, in the DFT code (255 atoms): 474 s on one H100."]}